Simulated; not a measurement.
{"formula": "Ba6Si2I3Cl", "space_group": "C2/m", "property": "electric field gradients and quadrupole couplings", "method": {"name": "r²SCAN+rVV10", "program": "dft", "known_error": "In our tests on 74 crystals, 83 quadrupole couplings of various elements lay typically 10% from the measured ones, and within 25% four times in five, though small ones can be far off."}, "notes": ["The gradients are for atoms at rest. Vzz is the tensor's principal value of largest size. A coupling is the size of eQVzz/h, for the isotope's tabulated quadrupole moment Q (Stone, IAEA, INDC(NDS)-0833, 2021). A site's number counts its element's sites in the structure's order.", "Spin–orbit coupling is left out, which can move the gradients at and beside I. In our tests it moved some heavy elements' by next to nothing, and Bi's in Bi₂Se₃ by over half."], "caution": "The crystal's structure or ground state is in some doubt; see the notes after the results.", "values": {"sites": {"Ba1": {"Vzz_1e21_V_per_m2": 11.4, "asymmetry": 0.64, "isotope": "137Ba", "quadrupole_coupling_size_MHz": 64.9, "highest_NQR_line_MHz": 34.6}, "Ba2": {"Vzz_1e21_V_per_m2": 6.29, "asymmetry": 0.49, "isotope": "137Ba", "quadrupole_coupling_size_MHz": 35.9, "highest_NQR_line_MHz": 18.7}, "Ba3": {"Vzz_1e21_V_per_m2": -12.0, "asymmetry": 0.02, "isotope": "137Ba", "quadrupole_coupling_size_MHz": 68.3, "highest_NQR_line_MHz": 34.2}, "Si": {"Vzz_1e21_V_per_m2": 0.9, "asymmetry": 0.54}, "I1": {"Vzz_1e21_V_per_m2": -7.04, "asymmetry": 0.74, "isotope": "127I", "quadrupole_coupling_size_MHz": 117, "highest_NQR_line_MHz": 32.3}, "I2": {"Vzz_1e21_V_per_m2": -4.12, "asymmetry": 0.42, "isotope": "127I", "quadrupole_coupling_size_MHz": 68.5, "highest_NQR_line_MHz": 19.9}, "Cl": {"Vzz_1e21_V_per_m2": -2.12, "asymmetry": 0.17, "Vzz_axis": "at 71° to its shortest bond (to Ba)", "isotope": "35Cl", "quadrupole_coupling_size_MHz": 4.18, "highest_NQR_line_MHz": 2.1}}}, "structure": {"cell": {"a": 21.698, "b": 4.855, "c": 9.847, "beta": 107.01}, "sites": [["Ba", "4i", 0.1642, 0, 0.6071], ["Ba", "4i", 0.1769, 0, 0.0538], ["Ba", "4i", 0.4875, 0, 0.2641], ["Si", "4i", 0.3413, 0, 0.1847], ["I", "2a", 0, 0, 0], ["I", "4i", 0.3381, 0, 0.6743], ["Cl", "2c", 0, 0, 0.5]], "relaxed_in": "r²SCAN+rVV10", "starting_structure": "a calculated one from the Alexandria database"}, "ground_state": {"method": "r²SCAN+rVV10", "program": "dft", "energy_above_hull_meV_per_atom": 42, "magnetic_order": "none"}, "notes_on_the_results": {"notes": ["By Löwdin's projections, Cl's p orbital along the axis of Vzz holds 1.83 electrons, and the two across it 1.82 each on average. These counts move charge from anions to cations, so they compare only between sites with like neighbours, and to about 0.03 electron. In our tests an imbalance of under 0.2 electron followed the gradient poorly.", "At Ba1, Ba2, Ba3, Si, I1 and I2, a coarser mesh of k-points may change the gradient by up to a quarter, or by 0.04 × 10²¹ V/m² where it is small.", "The remaining notes are on the crystal's structure and ground state.", "The ground state's bands, in r²SCAN+rVV10, touch or overlap only slightly, and that functional can close a real gap."]}, "run_times": {"this_property": ["r²SCAN+rVV10 single point with electric field gradients, 2 runs (12 atoms): 26 s (441 k-points) and 37 s (200 k-points) on 16 vCPUs (Intel Xeon).", "r²SCAN+rVV10 single point (12 atoms, 200 k-points): 12 s on 16 vCPUs (AMD EPYC).", "Together these used 20 vCPU-minutes."]}}